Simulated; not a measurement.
{"formula": "Rb2Se2O7", "space_group": "C2/c", "property": "lattice thermal conductivity", "of": {"temperature_K": 300}, "method": {"name": "the phonons' Boltzmann equation with three-phonon, four-phonon and isotope scattering, and wave-like tunnelling between branches, on forces from r²SCAN", "program": "The DFT code, phono3py 4.13 and FourPhonon 1.3, with our own scripts for the force constants", "known_error": "In our tests near 300 K, some in PBEsol, crystals that were too anharmonic for this method or had imaginary modes came out at 0.3 to 4 times the measured value."}, "notes": ["The crystal is taken as perfectly ordered, and any mixing of its elements on one kind of site, as in a solid solution, would usually lower the conductivity, and greatly if their masses differ widely.", "An element's sites are numbered in the order in which the structure lists them.", "Wavevectors q are in the reciprocal axes of the conventional cell.", "The remaining notes are on the crystal's structure and ground state.", "The gap in r²SCAN is typically 20 to 30% too narrow, by our tests."], "caution": "Some of these results are doubtful; see the notes after them.", "structure": {"cell": {"a": 13.161, "b": 7.807, "c": 7.807, "beta": 94.01}, "sites": [["Rb", "8f", 0.1453, 0.1457, 0.3601], ["Se", "8f", 0.1046, 0.3232, 0.8645], ["O", "4e", 0, 0.5656, 0.25], ["O", "8f", 0.0561, 0.2066, 0.0101], ["O", "8f", 0.1574, 0.2062, 0.7239], ["O", "8f", 0.1729, 0.4837, 0.9343]], "relaxed_in": "r²SCAN", "starting_structure": "a calculated one from the Materials Project"}, "values": {"conductivity_W_per_m_K": null}, "ground_state": {"method": "r²SCAN", "program": "dft", "energy_above_hull_meV_per_atom": 0, "magnetic_order": "none"}, "notes_on_the_results": {"notes": ["The conductivity isn't settled, since the calculation gives its phonons a mean width of 35.4% of their frequencies, counting none as over 100%, which is too wide for the method, whose limit is 8%. That width may be the method's error, since the crystal has stiff bonds, with phonons up to 985 cm⁻¹, and where such bonds swing, as in a molecular ion, this method can overstate four-phonon scattering. Without four-phonon scattering, whose calculated rates are unsure once they are so high, the mean width would be 6.3%. The fitted force constants give no imaginary phonon.", "The solution itself came to 0.53 W/(m K), as a mean over directions. That and the figures below may be far off, and count as no values. In our tests, crystals that were too anharmonic mostly came out at 0.4 to 0.9 times their measured conductivities, but CuI at 4 times. The force constants were fitted to the forces in 70 randomly displaced supercells, with Born charges found by perturbation theory with r²SCAN.", "By direction, the solution came to 0.52 W/(m K) along a, 0.53 along b and 0.53 along c, and its principal values are 0.50, 0.53 and 0.55. The lowest lies 39° from the normal to b and c.", "The heat capacity is 1.76 MJ/(m³ K). In displacements as large as classical thermal motion's, the cubic forces are 17% of the harmonic ones. The strongest bonds set that figure, which says little of a loosely held atom. Over all the modes, most of which carry little heat, the phonons' widths are on average 35.4% of their frequencies, and would be 6.3% without four-phonon scattering. Four-phonon collisions make 62% of the scattering of those that carry the heat.", "Half of the heat is carried by phonons below 88 cm⁻¹, and nine tenths below 538, in a spectrum that reaches 985 and whose widest gap runs from 663 to 879. Half is carried by free paths of over 1.2 nm, in modes that hold 1.4% of the heat capacity. Half is carried by phonons that are faster than 1.6 km/s, and half by those that live longer than 0.74 ps. These medians follow whichever modes still carry the heat, so more scattering can raise them.", "By frequency, in steps of 100 cm⁻¹ from zero, the shares of the heat are 52, 2, 1, 32, 3, 0 and 9%, with 1% above 700. By branch, counted from the lowest at each wavevector, the first 6 carry 14, 13, 5, 7, 2 and 1%, and the other 60 together 57%.", "These are the 8 modes with the largest shares of the heat on this mesh of 294 wavevectors, each with its number of equivalent wavevectors, its frequency, speed and lifetime, and their joint share: branch 3 at q = (0, 1/7, 0), ×2, 22 cm⁻¹, 3.5 km/s, 2.1 ps, 2.7%; branch 4 at q = (1/3, 0, 0), ×2, 27 cm⁻¹, 3.2 km/s, 1.5 ps, 2.5%; branch 2 at q = (0, 1/7, 0), ×2, 10 cm⁻¹, 1.6 km/s, 7.3 ps, 2.0%; branch 1 at q = (1/3, 1/7, 0), ×4, 16 cm⁻¹, 1.6 km/s, 3.4 ps, 2.0%; branch 2 at q = (1/3, 0, 0), ×2, 13 cm⁻¹, 1.7 km/s, 3.6 ps, 1.7%; branch 1 at q = (0, 1/7, 1/7), ×4, 13 cm⁻¹, 1.5 km/s, 3.7 ps, 1.6%; branch 1 at q = (0, 0, 1/7), ×2, 9 cm⁻¹, 1.6 km/s, 5.5 ps, 1.4%; branch 1 at q = (1/3, 0, 0), ×2, 10 cm⁻¹, 1.2 km/s, 6.4 ps, 1.4%. The modes nearest Γ also stand for the longer waves that the mesh misses, so their shares, and those of the lowest frequencies, depend on the mesh. The four-phonon rates are sampled at random, so the lifetime and share of a mode that is scattered mostly that way can be far off.", "It would be 59% higher without four-phonon scattering, the same with one isotope of each element, and the same by relaxation times, which treat every collision as resisting the flow. Tunnelling between modes gives 81% of it, or 0.43 W/(m K), which is left out of the shares of the heat above. In grains of 100 nm, whose walls scatter every phonon, it is 0.53 W/(m K), or 100% as much. That includes 0.43 W/(m K) of tunnelling, which was calculated again with the walls' scattering added to the modes' widths. Of the heat in those grains, tunnelling aside, half is carried below 93 cm⁻¹ and nine tenths below 540, and the lowest three branches carry 31%. Tunnelling isn't calculated again for the mean values without four-phonon scattering and with one isotope of each element, but is held at 0.43 W/(m K).", "By the fitted force constants, the lowest optical mode at Γ is 18 cm⁻¹, with 38% of its kinetic energy on Rb, 35% on O (23% on O4) and 27% on Se; and the lowest mode of the waves that double the cell, at the zone-boundary point q = (1, 0, 0), is 21 cm⁻¹, with 56% of its kinetic energy on Rb, 26% on O (12% on O3 and 11% on O4) and 18% on Se. Under 40 cm⁻¹ the fit can be off by tens of cm⁻¹, and can hide a weak instability. A mode can be low because its atoms are heavy, so these shares needn't show which atom is held most loosely.", "At 300 K its phonons are strongly damped. Heat then also shifts their frequencies, which is left out, and can change the value by a third or more. The widths and the four-phonon share may be too high, and the conductivity too low, since the crystal has stiff bonds, with phonons up to 985 cm⁻¹, and where such bonds swing, as in a molecular ion, this method can overstate four-phonon scattering.", "A separate calculation of its harmonic spectrum, by frozen waves, found no imaginary mode at its own wavevectors.", "The remaining notes are on the crystal's structure and ground state.", "Learned potentials relaxed some other structures of this formula and put them higher, and DFT didn't calculate them, so one may still be lower."]}, "run_times": {"this_property": ["Drawing of randomly displaced supercells: 2 s on 4 vCPUs (AMD EPYC).", "r²SCAN single point, 74 runs: from 7 s (66 atoms, 4 k-points) to 29 s (110 atoms, 6 k-points) on 16 vCPUs (AMD EPYC), summing to 20 min.", "r²SCAN DFPT permittivity and Born charges with their ground state (22 atoms, 24 k-points, further k-points of its own for the field's response): 16 s on 16 vCPUs (AMD EPYC).", "phono3py and FourPhonon, phonon Boltzmann transport with three-phonon scattering and randomly sampled four-phonon processes, after a fit of force constants to given forces (22 atoms, 294 three-phonon q-points): 8.3 min on 16 vCPUs (AMD EPYC).", "Together these used 7.7 vCPU-hours."]}}